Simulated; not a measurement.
{"material": "amorphous SiO₂/largely crystalline HfO₂ with an oxide layer of 75% Tb and 25% Y", "family": "dipole layers between amorphous silica and largely crystalline hafnia", "design": {"dopant": "Tb", "codopant": "Y", "share": 25}, "added_cations_1e14_per_cm2": {"Tb": 5.44, "Y": 1.81}, "method": "Learned potentials made this structure. NEP89 quenched the two films, and PET-MAD relaxed them, and then, with every mass set to 25 u, melted the middle of the stack at 5000 K, held it at 3200 K for 4.5 ps, cooled it to 1400 K in 9 ps and then to 100 K, and relaxed it. r²SCAN in our DFT code at 500 eV (PAW, Γ point, dipole correction) then relaxed it for up to 12 steps, towards 0.12 eV/Å. Atoms tagged 0 stayed where the potentials put them, and those tagged 2 moved as one body. The undoped stacks' and crystalline oxides' values were calculated beforehand in our DFT code, with the same PAW files. A threshold shift is the vacuum step of a blank, which is the same stack with a layer of HfO₂, less this stack's. The learned potential is poor for open 4f shells, so it melted Y in place of Tb, and only the DFT relaxation tells the two apart. There Tb is trivalent, with its 4f electrons held in the core, so their levels are left out of the gap.", "check_against_measurements": "This method missed its check: for six elements, differences between mean shifts were 0.32 V off, where 0.25 was allowed and predicting no change gives 0.44. That supports a large change's direction, and not its size. The other quantities are unchecked. No measured shift was compared for Tb. Measured with Y alone, in other stacks: −0.14 V for 0.1 nm of its oxide, and −0.22 V for 0.7 nm (Zheng et al., IEEE Transactions on Electron Devices, 2022).", "limits": "There is no silicon channel, gate metal or fixed charge, and the layer was put at the interface by hand. The potentials have no explicit long-range electrostatics. PET-MAD's energies favour large dipoles more than r²SCAN's do, so it probably exaggerates differences between layers. The slab's free faces can set its gap. The melt's height is fixed by an assumed volume for each oxide, which the added thickness mostly repeats.", "note": "This is one small glass. Its step scatters from glass to glass by 0.6 to 1.2 V, depending on the layer, so only the mean of many is a prediction. A state's shares are as our DFT code divides it among the atoms, and another division would give other shares.", "caution": "Some of these results are doubtful; see the notes after them.", "zero_of_the_shifts": "The blank only adds HfO₂ to HfO₂, which should shift nothing, yet its vacuum step lies 0.26 ± 0.05 V from that of the stack with no layer, for an unknown cause. So the zero of these shifts is unsure by about that much, and those from the blank were mostly more negative than the measured ones.", "threshold_shift_of_all_cells_V": {"mean": -0.45, "standard_error": 0.07, "cells": 126, "mean_from_the_stack_with_no_layer": -0.193}, "r2SCAN": {"vacuum_step_hafnia_less_silica_eV": -1.7, "slab_gap_eV": 4.128, "highest_filled_state_shares": {"O": 0.95, "Si": 0.03, "Hf": 0.01, "Tb": 0.02, "Y": 0.0}, "lowest_empty_state_shares": {"O": 0.39, "Si": 0.0, "Hf": 0.61, "Tb": 0.0, "Y": 0.0}, "threshold_shift_V": 0.074, "largest_force_left_eV_per_angstrom": 0.472, "dopants": {"Tb": {"effective_coordination_number": 5.51, "oxygen_bond_angstrom": 2.278, "share_of_its_oxygens_on_Si": 0.63, "share_of_its_oxygens_on_Hf": 0.48}, "Y": {"effective_coordination_number": 5.72, "oxygen_bond_angstrom": 2.294, "share_of_its_oxygens_on_Si": 0.64, "share_of_its_oxygens_on_Hf": 0.36}}, "Si_O_Si_bridges": 38, "oxygens_on_one_Si": 20, "O_O_bonds": 0}, "structure_from_the_learned_potentials": {"cell_angstrom": [10.5, 10.5, 29.0], "elements": "O Si O O O O O O O O O O O Si Si Si O O Si Si O O O O Si Si O Si Si O Si O Si O O O O Si O Si Si O O O Si O O O O O Si O O O O O O O Si O Si O Si O O Si Si Si Si O O O O Hf O O O Hf O O O Hf O O Hf O O Hf Hf O O Hf O O O O Hf O O O O Hf Hf O Hf O Hf Hf O Hf O O O Hf O O Hf O O Hf O O O Hf Hf O Hf O O O O Hf Hf O O Hf O O O O O Hf O O Tb O O Tb O O O Y O O Tb Tb Y O Tb O Tb O O O", "tags": "10011000111011110011001000001110011011000111110101101001111000011100110012112122211122112221111112212122222121121222112122112111221221122111222111111111111111111111", "positions_angstrom": [[8.432, 8.525, 13.016], [8.002, 7.991, 5.934], [7.133, 3.147, 7.304], [8.076, 6.38, 9.157], [3.18, 8.023, 9.757], [8.863, 3.274, 5.397], [6.727, 7.056, 5.547], [1.797, 2.548, 8.383], [2.337, 0.396, 11.393], [4.132, 9.159, 16.618], [5.647, 7.098, 18.245], [3.029, 1.208, 6.469], [10.386, 9.738, 11.841], [6.344, 0.527, 10.842], [0.805, 4.614, 11.217], [5.512, 1.962, 16.346], [7.755, 9.486, 5.272], [6.931, 1.698, 5.048], [4.149, 8.244, 15.251], [0.76, 0.546, 11.396], [6.109, 5.636, 7.68], [7.339, 0.576, 7.408], [1.316, 6.035, 10.5], [2.779, 5.827, 8.285], [5.842, 5.8, 6.092], [6.678, 1.872, 8.175], [9.803, 2.257, 7.852], [6.895, 0.259, 5.849], [4.532, 8.847, 9.328], [8.094, 5.176, 14.109], [9.727, 4.981, 13.994], [10.271, 7.116, 8.065], [10.006, 3.238, 6.534], [0.189, 1.055, 9.952], [5.736, 1.078, 12.259], [5.298, 10.439, 5.851], [6.242, 5.352, 10.359], [5.113, 5.026, 11.464], [10.113, 4.796, 6.98], [2.876, 5.554, 6.685], [8.895, 7.682, 8.723], [6.872, 1.66, 9.78], [5.103, 3.422, 11.548], [7.67, 10.256, 11.419], [8.904, 9.171, 11.573], [2.062, 3.772, 11.721], [8.03, 8.326, 7.518], [10.073, 3.593, 14.763], [1.516, 6.285, 6.1], [5.689, 7.712, 9.168], [2.957, 2.908, 15.175], [4.183, 9.732, 8.017], [4.303, 6.658, 15.637], [0.881, 2.665, 5.885], [4.234, 6.1, 5.962], [9.024, 8.523, 10.09], [2.341, 4.347, 15.373], [5.234, 9.964, 10.313], [2.751, 6.423, 9.828], [3.01, 3.944, 6.492], [10.464, 6.344, 6.641], [6.355, 4.455, 5.277], [4.367, 0.51, 7.055], [10.23, 4.942, 12.417], [0.053, 3.732, 10.032], [6.479, 6.288, 9.097], [2.219, 2.569, 6.804], [7.271, 3.165, 5.692], [0.331, 2.425, 9.12], [3.828, 5.79, 10.862], [9.401, 7.14, 5.635], [5.075, 1.674, 7.957], [9.45, 1.907, 18.216], [9.219, 10.067, 23.524], [0.46, 9.981, 20.091], [2.156, 4.524, 18.182], [5.719, 8.603, 22.131], [9.199, 5.765, 19.81], [2.219, 0.826, 21.944], [2.22, 3.351, 22.133], [7.47, 0.86, 23.9], [10.066, 1.687, 14.254], [0.003, 6.237, 14.743], [8.098, 1.578, 13.834], [7.468, 7.485, 22.421], [3.967, 6.111, 23.892], [3.916, 9.993, 19.953], [3.809, 3.334, 18.588], [2.219, 10.068, 23.526], [3.97, 8.919, 23.952], [9.217, 0.82, 21.942], [5.633, 0.675, 19.806], [7.451, 1.636, 20.152], [9.285, 7.096, 18.309], [5.402, 8.519, 14.24], [0.345, 1.669, 12.502], [7.49, 8.137, 18.202], [3.969, 0.861, 23.896], [2.219, 8.601, 22.134], [8.957, 9.589, 18.592], [5.72, 6.077, 21.939], [2.224, 5.889, 19.833], [3.969, 2.236, 22.425], [9.219, 3.346, 22.136], [5.719, 4.82, 23.521], [7.466, 3.67, 23.951], [3.968, 7.487, 22.423], [0.476, 3.298, 18.678], [7.468, 8.919, 23.948], [4.054, 8.488, 18.577], [4.02, 2.016, 20.189], [0.47, 3.668, 23.951], [7.479, 4.667, 19.921], [5.72, 10.069, 23.524], [9.221, 8.598, 22.133], [0.466, 6.109, 23.901], [9.314, 0.695, 19.782], [3.974, 7.242, 20.285], [9.222, 6.07, 21.94], [2.163, 0.578, 19.804], [2.213, 6.075, 21.942], [3.97, 3.67, 23.951], [0.496, 4.69, 20.146], [0.357, 8.479, 18.634], [0.468, 7.481, 22.426], [7.469, 7.22, 20.188], [5.707, 5.76, 19.793], [2.367, 7.174, 18.237], [0.47, 8.917, 23.952], [7.468, 6.112, 23.892], [5.704, 1.675, 17.979], [2.219, 4.819, 23.524], [7.468, 2.233, 22.426], [0.525, 7.23, 20.256], [3.875, 4.712, 20.115], [0.469, 2.233, 22.425], [5.719, 3.353, 22.13], [2.11, 1.973, 18.355], [5.532, 4.33, 18.286], [0.447, 2.005, 20.314], [5.722, 0.827, 21.944], [9.219, 4.818, 23.525], [0.467, 0.858, 23.896], [6.128, 9.544, 18.82], [3.375, 2.18, 12.021], [9.411, 4.477, 18.151], [4.099, 2.782, 14.018], [1.848, 10.091, 16.012], [10.286, 10.358, 15.099], [2.08, 9.741, 18.22], [5.688, 0.773, 15.316], [1.98, 6.328, 15.994], [6.546, 3.156, 15.946], [3.956, 2.567, 16.511], [7.556, 3.303, 18.148], [6.371, 6.495, 14.696], [6.78, 10.247, 13.759], [0.582, 8.268, 16.611], [6.375, 3.12, 13.558], [7.65, 7.931, 16.127], [9.564, 8.223, 15.046], [1.863, 1.688, 15.078], [5.599, 5.405, 12.978], [2.605, 8.398, 14.762]]}, "structure_after_r2SCAN": {"cell_angstrom": [10.5, 10.5, 29.0], "elements": "O Si O O O O O O O O O O O Si Si Si O O Si Si O O O O Si Si O Si Si O Si O Si O O O O Si O Si Si O O O Si O O O O O Si O O O O O O O Si O Si O Si O O Si Si Si Si O O O O Hf O O O Hf O O O Hf O O Hf O O Hf Hf O O Hf O O O O Hf O O O O Hf Hf O Hf O Hf Hf O Hf O O O Hf O O Hf O O Hf O O O Hf Hf O Hf O O O O Hf Hf O O Hf O O O O O Hf O O Tb O O Tb O O O Y O O Tb Tb Y O Tb O Tb O O O", "tags": "10011000111011110011001000001110011011000111110101101001111000011100110012112122211122112221111112212122222121121222112122112111221221122111222111111111111111111111", "positions_angstrom": [[8.242, 8.397, 12.837], [8.002, 7.991, 5.934], [7.133, 3.147, 7.304], [8.097, 6.377, 9.149], [3.193, 8.032, 9.748], [8.863, 3.274, 5.397], [6.727, 7.056, 5.547], [1.797, 2.548, 8.383], [2.166, 0.323, 11.645], [4.137, 9.479, 16.112], [5.676, 7.591, 17.79], [3.029, 1.208, 6.469], [10.255, 9.732, 11.895], [6.332, 0.537, 10.842], [0.778, 4.612, 11.125], [5.438, 2.37, 16.037], [7.755, 9.486, 5.272], [6.931, 1.698, 5.048], [4.195, 8.531, 14.758], [0.615, 0.554, 11.453], [6.109, 5.636, 7.68], [7.339, 0.576, 7.408], [1.295, 6.045, 10.45], [2.779, 5.827, 8.285], [5.842, 5.8, 6.092], [6.678, 1.872, 8.175], [9.803, 2.257, 7.852], [6.895, 0.259, 5.849], [4.539, 8.858, 9.322], [8.471, 6.017, 14.223], [9.926, 5.278, 13.925], [10.271, 7.116, 8.065], [10.006, 3.238, 6.534], [0.253, 1.018, 9.922], [5.712, 1.118, 12.212], [5.298, 10.439, 5.851], [6.262, 5.444, 10.33], [5.1, 5.002, 11.321], [10.113, 4.796, 6.98], [2.876, 5.554, 6.685], [8.895, 7.682, 8.723], [6.875, 1.658, 9.769], [5.089, 3.414, 11.24], [7.67, 10.319, 11.404], [8.806, 9.16, 11.515], [2.019, 3.702, 11.554], [8.03, 8.326, 7.518], [9.989, 3.872, 14.725], [1.516, 6.285, 6.1], [5.728, 7.767, 9.142], [2.847, 3.13, 14.782], [4.183, 9.732, 8.017], [4.484, 6.979, 15.164], [0.881, 2.665, 5.885], [4.234, 6.1, 5.962], [9.004, 8.575, 10.035], [2.373, 4.621, 14.836], [5.194, 10.003, 10.307], [2.732, 6.442, 9.807], [3.01, 3.944, 6.492], [10.464, 6.344, 6.641], [6.355, 4.455, 5.277], [4.367, 0.51, 7.055], [10.228, 4.995, 12.327], [-0.021, 3.738, 9.97], [6.5, 6.339, 9.055], [2.219, 2.569, 6.804], [7.271, 3.165, 5.692], [0.322, 2.411, 9.112], [3.801, 5.796, 10.838], [9.401, 7.14, 5.635], [5.075, 1.674, 7.957], [9.466, 2.383, 17.718], [9.22, 10.55, 23.055], [0.453, 10.489, 19.634], [2.173, 5.02, 17.672], [5.72, 9.087, 21.662], [9.185, 6.274, 19.312], [2.22, 1.31, 21.475], [2.22, 3.835, 21.664], [7.47, 1.344, 23.431], [9.99, 1.93, 14.174], [0.413, 6.465, 14.463], [8.045, 1.798, 13.762], [7.469, 7.968, 21.952], [3.968, 6.594, 23.423], [3.902, 10.473, 19.489], [3.819, 3.803, 18.174], [2.22, 10.552, 23.056], [3.971, 9.402, 23.483], [9.218, 1.304, 21.472], [5.612, 1.141, 19.403], [7.456, 2.135, 19.687], [9.214, 7.59, 17.747], [5.379, 8.877, 13.706], [0.058, 1.775, 12.364], [7.45, 8.679, 17.716], [3.97, 1.344, 23.427], [2.22, 9.085, 21.664], [8.951, 10.085, 18.164], [5.72, 6.561, 21.47], [2.239, 6.371, 19.363], [3.97, 2.719, 21.956], [9.22, 3.83, 21.667], [5.72, 5.304, 23.052], [7.467, 4.154, 23.482], [3.968, 7.97, 21.953], [0.472, 3.797, 18.179], [7.469, 9.402, 23.478], [4.069, 8.956, 18.114], [4.012, 2.494, 19.778], [0.471, 4.151, 23.482], [7.482, 5.17, 19.458], [5.721, 10.553, 23.055], [9.221, 9.081, 21.664], [0.467, 6.592, 23.432], [9.313, 1.213, 19.316], [4.012, 7.731, 19.841], [9.223, 6.554, 21.471], [2.157, 1.054, 19.336], [2.214, 6.558, 21.473], [3.97, 4.154, 23.481], [0.503, 5.191, 19.646], [0.295, 8.992, 18.179], [0.469, 7.965, 21.957], [7.488, 7.723, 19.732], [5.71, 6.255, 19.331], [2.528, 7.602, 17.79], [0.47, 9.401, 23.483], [7.469, 6.595, 23.423], [5.605, 2.202, 17.66], [2.219, 5.302, 23.055], [7.469, 2.717, 21.957], [0.507, 7.724, 19.75], [3.861, 5.187, 19.673], [0.47, 2.716, 21.956], [5.72, 3.836, 21.661], [2.117, 2.487, 17.956], [5.513, 4.839, 17.842], [0.415, 2.518, 19.843], [5.722, 1.31, 21.474], [9.22, 5.302, 23.055], [0.468, 1.342, 23.427], [6.12, 10.072, 18.344], [3.38, 2.097, 11.646], [9.399, 4.986, 17.692], [3.932, 2.746, 13.642], [1.863, 10.289, 15.497], [10.145, 10.514, 14.805], [2.068, 10.2, 17.753], [5.668, 1.133, 15.082], [2.236, 6.569, 15.648], [6.474, 3.53, 15.589], [3.888, 2.942, 16.115], [7.55, 3.784, 17.68], [6.501, 6.885, 14.035], [6.987, 10.364, 13.934], [0.688, 8.551, 16.247], [6.206, 3.027, 13.299], [7.55, 8.737, 15.646], [9.599, 8.242, 14.786], [1.679, 1.983, 14.859], [5.673, 5.29, 12.827], [2.65, 8.596, 14.288]]}, "notes_on_the_results": {"known_limit": "Where our DFT code holds a lanthanide's 4f shell in the core, it uses pslibrary's PAW files with an added f projector. That projector was set by agreement with VASP, so a repeat in VASP isn't wholly independent. "}, "run_times": ["melt and quench of 2 cells with the learned potential PET-MAD, 64 runs (164 atoms): 2,499 to 4,549 s each on 4 vCPUs (AMD EPYC, Intel Xeon).", "r²SCAN relaxation in our DFT code, 127 runs (164 atoms): 147 to 1,082 s each on 16 vCPUs (AMD EPYC, Intel Xeon).", "HSE06 single point in our DFT code, 4 runs (164 atoms): 562 to 1,181 s each on 16 vCPUs (AMD EPYC, Intel Xeon)."]}